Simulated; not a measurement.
{"formula": "RbNa3Cu2As2", "space_group": "Pm", "property": "electric field gradients and quadrupole couplings", "method": {"name": "r²SCAN", "program": "dft", "known_error": "In our tests on 74 crystals, 83 quadrupole couplings of various elements lay typically 10% from the measured ones, and within 25% four times in five, though small ones can be far off."}, "notes": ["The gradients are for atoms at rest. Vzz is the tensor's principal value of largest size. A coupling is the size of eQVzz/h, for the isotope's tabulated quadrupole moment Q (Stone, IAEA, INDC(NDS)-0833, 2021). A site's number counts its element's sites in the structure's order."], "caution": "Some of these results are doubtful; see the notes after them.", "values": {"sites": {"Rb": {"Vzz_1e21_V_per_m2": -3.88, "asymmetry": 0.06, "isotope": "87Rb", "quadrupole_coupling_size_MHz": 12.5, "highest_NQR_line_MHz": 6.27}, "Na1": {"Vzz_1e21_V_per_m2": 0.39, "asymmetry": 0.22, "isotope": "23Na", "quadrupole_coupling_size_MHz": 0.986, "highest_NQR_line_MHz": 0.497}, "Na2": {"Vzz_1e21_V_per_m2": -0.51, "asymmetry": 0.45, "isotope": "23Na", "quadrupole_coupling_size_MHz": 1.29, "highest_NQR_line_MHz": 0.666}, "Na3": {"Vzz_1e21_V_per_m2": 0.5, "asymmetry": 0.29, "isotope": "23Na", "quadrupole_coupling_size_MHz": 1.26, "highest_NQR_line_MHz": 0.638}, "Cu": {"Vzz_1e21_V_per_m2": -8.61, "asymmetry": 0.21, "Vzz_axis": "towards a neighbouring As", "isotope": "63Cu", "quadrupole_coupling_size_MHz": 45.8, "highest_NQR_line_MHz": 23.0}, "As1": {"Vzz_1e21_V_per_m2": -6.61, "asymmetry": 0.07, "isotope": "75As", "quadrupole_coupling_size_MHz": 49.7, "highest_NQR_line_MHz": 24.9}, "As2": {"Vzz_1e21_V_per_m2": 4.64, "asymmetry": 0.89, "isotope": "75As", "quadrupole_coupling_size_MHz": 34.9, "highest_NQR_line_MHz": 19.6}}}, "structure": {"cell": {"a": 5.582, "b": 5.361, "c": 6.52, "beta": 105.2}, "sites": [["Rb", "1a", 0, 0, 0], ["Na", "1a", 0.3668, 0, 0.6745], ["Na", "1b", 0.1108, 0.5, 0.3643], ["Na", "1b", 0.7567, 0.5, 0.6684], ["Cu", "2c", 0.5696, 0.2582, 0.191], ["As", "1a", 0.7931, 0, 0.4595], ["As", "1b", 0.3524, 0.5, 0.9063]], "relaxed_in": "r²SCAN", "starting_structure": "a calculated one from the Open Quantum Materials Database"}, "ground_state": {"method": "r²SCAN", "program": "dft", "energy_above_hull_meV_per_atom": 47, "magnetic_order": "none"}, "notes_on_the_results": {"notes": ["By Löwdin's projections, Cu's d orbitals hold 9.81 electrons, and dxy + dx²−y² − (dxz + dyz)/2 − dz² is +0.13, with z along the axis of Vzz. These counts move charge from anions to cations, so they compare only between sites with like neighbours, and to about 0.03 electron. A positive imbalance makes Vzz more positive, but uneven p orbitals, which aren't counted, often outweigh it.", "Where the asymmetry is near 1, Vzz's sign and axis say little.", "The remaining notes are on the crystal's structure and ground state.", "At its size, the gap in r²SCAN is typically 20 to 40% too narrow, by our tests, and can be under half the real one."]}, "run_times": {"this_property": ["r²SCAN single point with electric field gradients (8 atoms, 200 k-points): 14 s on 4 vCPUs (AMD EPYC).", "r²SCAN single point (8 atoms, 200 k-points): 16 s on 4 vCPUs (AMD EPYC).", "Together these used 2.0 vCPU-minutes."]}}